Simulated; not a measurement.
{"formula": "In3(PO4)2", "space_group": "I-43d", "property": "surface energy and band edges", "of": {"face": "(1 1 0)", "terminations": ["half a plane of In4O2, with 2 O at 0.71 Å beneath it as cut", "half a plane of In4O2, with 2 O at 0.71 Å beneath it as cut"]}, "method": {"name": "r²SCAN on a slab", "program": "dft"}, "notes": ["The cut leaves half of one plane on each side, and a face that ends in a whole plane can have very different values.", "The cut breaks 9.1 In–O (2.10 to 2.47 Å) and 3.4 In–In (2.66 Å) bonds per nm², for the two new faces together.", "The slab's two sides end in the same planes, but their atoms may lie differently, so its energy and stress are their means, and any pair of numbers has one for each.", "The slab is bare and stoichiometric. A learned potential (PET-OMat) chose its cut and starting positions, from which r²SCAN relaxed it, with its middle held.", "The remaining notes are on the crystal's structure and ground state.", "The gap in r²SCAN is typically 20 to 30% too narrow, by our tests."], "caution": "Some of these results are doubtful; see the notes after them.", "values": {"mean_surface_energy_J_per_m2": null, "ionisation_energy_eV": null, "electron_affinity_eV": null}, "structure": {"cell": {"a": 11.165}, "sites": [["In", "24d", 0.2558, 0, 0.25], ["P", "16c", 0.0452, 0.0452, 0.0452], ["O", "16c", 0.214, 0.214, 0.214], ["O", "48e", 0.0376, 0.3812, 0.1263]], "relaxed_in": "r²SCAN", "starting_structure": "a measured one from the Crystallography Open Database", "slab": {"atoms": 156, "thickness_A": 23.7, "surface_cell": {"a": 9.67, "b": 9.67, "gamma": 109.5}}}, "ground_state": {"method": "r²SCAN", "program": "dft", "energy_above_hull_meV_per_atom": 0, "magnetic_order": "none"}, "notes_on_the_results": {"notes": ["More than 3.5 Å below the face, neighbouring atoms move 0.6 Å against each other as the slab relaxes, so it may no longer be a piece of this crystal. So its figures are unreliable, and none is given as a value."], "on_the_method": {"known_error": "None applies, since it gives no value."}}, "run_times": {"this_property": ["The learned potential PET-OMat, first guess at the structure, which DFT may not use (52 atoms): 8 s on 4 vCPUs (AMD EPYC).", "The learned potential PET-OMat, screening and relaxations of candidate slabs, 7 runs: from 9 s (at most 128 atoms) to 11 min (at most 200 atoms, 2 faces) on 16 vCPUs, summing to 43 min.", "r²SCAN single point, 17 runs: from 16 s (104 atoms, 4 k-points, cell with vacuum) to 14 min (260 atoms, 15 k-points, cell with vacuum) on 16 vCPUs, summing to 94 min.", "r²SCAN single point, 5 runs: from 70 s (52 atoms, 36 k-points) to 9.8 min (52 atoms, 324 k-points) on 4 vCPUs (Intel Xeon), summing to 20 min.", "r²SCAN single point, 2 runs (52 atoms): 7 s (300 k-points) and 11 s (360 k-points) on one H100 GPU.", "r²SCAN relaxation in a fixed cell, 3 runs (104 atoms, cell with vacuum): from 8 s (4 k-points, 13 steps) to 11 s (16 k-points, 7 steps) on one H100 GPU, summing to 27 s.", "r²SCAN relaxation in a fixed cell, 8 runs (cell with vacuum): from 35 s (104 atoms, 4 k-points, 7 steps) to 24 min (156 atoms, 16 k-points, 10 steps) on 16 vCPUs, summing to 45 min.", "r²SCAN single point with band energies, 2 runs (156 atoms, cell with vacuum): 1.8 min (25 k-points, bands at 8 k-points) and 7.1 min (9 k-points, bands at 14 k-points) on 16 vCPUs.", "r²SCAN single point with band energies, 2 runs (52 atoms, bands at 1 k-point): 20 s (2×2×2 k-mesh) and 32 s (3×3×3 k-mesh) on 4 vCPUs (Intel Xeon).", "HSE06 single point with band energies (52 atoms, 2×2×2 k-mesh, bands at 1 k-point): 72 s on 16 vCPUs (AMD EPYC).", "HSE06 single point, 3 runs (104 atoms, 4 k-points, cell with vacuum): 2.4 to 6.6 min each on 16 vCPUs, summing to 13 min.", "Together these used 56 vCPU-hours and 45 s of an H100.", "These runs were for 6 cuts of its faces together."]}}